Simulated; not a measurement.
{"formula": "GaVO4", "space_group": "Cmcm", "property": "point defect", "of": {"defect": "Si on V's site"}, "method": {"name": "HSE06 supercell at one k-point, with the atoms held where r²SCAN left them after a search in PBEsol, and corrected for its size", "program": "VASP 6.6.1, with our DFT code for the band gap and the permittivities, and pydefect 0.10.1 for the correction", "known_error": "Only two deep acceptors' levels were checked, which were 0.06 and 0.13 eV deeper than measured; it binds localised holes less deeply than our study in r²SCAN, by up to 2 eV in the widest gaps."}, "notes": ["Charges from +1 to −1 were calculated, in a supercell of 96 atoms whose images lie 11.2 Å apart. There, at one mean-value k-point, away from Γ, VASP relaxed eight defect structures with PBEsol, and then, with r²SCAN, the best at each charge that the defect held. A relaxation stops, often at its first step in the second functional, once it is predicted to gain under 4 meV more in the first or 8 meV in the second, and that gain is counted. One that runs out of steps may have up to 50 meV left. The size correction (after Kumagai and Oba) uses a static permittivity of 8.9 to 12.8 by axis.", "This Si has no valence electron left to give once the defect's charge is −1, so at +1 the further holes are on the host's atoms, some of which may have formed a new bond. Only the nearest neighbours are listed, so longer bonds may be left out.", "The remaining notes are on the crystal's structure and ground state.", "In our tests on thirteen oxides of pentavalent V, the gap in r²SCAN was from 13% narrower than the measured one to 30% wider, and more often wider."], "caution": "Some of these results are doubtful; see the notes after them.", "values": {"host_band_gap_eV": 4.76, "stable_charges": [1, 0, -1], "transition_levels": [{"charges": "+1/0", "above_valence_band_eV": 0.83, "below_conduction_band_eV": 3.93}, {"charges": "0/-1", "above_valence_band_eV": 1.29, "below_conduction_band_eV": 3.48}]}, "structure": {"cell": {"a": 5.576, "b": 8.194, "c": 6.017}, "sites": [["Ga", "4a", 0, 0, 0], ["V", "4c", 0, 0.3579, 0.25], ["O", "8f", 0, 0.238, 0.0297], ["O", "8g", 0.2338, 0.9794, 0.25]], "relaxed_in": "r²SCAN", "starting_structure": "a calculated one from the Alexandria database"}, "ground_state": {"method": "r²SCAN", "program": "our DFT code", "energy_above_hull_meV_per_atom": 0, "magnetic_order": "none"}, "notes_on_the_results": {"notes": ["VASP then ran HSE06 on four of the defect's structures and on the perfect cell, with the atoms held. Those are the states that were stable in r²SCAN or might become so, and the hybrid hasn't tested any other charge. The valence-band top is the perfect cell's highest level, moved by r²SCAN's step from its k-point to the true top, and the gap of 4.8 eV is HSE06's by our DFT code.", "As the Fermi level rises through the gap, the defect's charge goes from +1 to 0, then −1. (+1/0) lies 0.83 eV above the valence-band top and 3.93 eV below the conduction-band bottom. (0/−1) lies 1.29 eV above the valence-band top and 3.48 eV below the conduction-band bottom.", "Counting from the valence-band top, the study from r²SCAN's energies, in the same gap, has (+1/0) unsettled at 0.08 eV; (0/−1) at 1.76 eV. That study's energy at a charge of 0 isn't plain r²SCAN's, whose self-interaction tends to spread a carrier. The trapped hole's energy is taken from its orbital, as calculated in the same structure without that carrier.", "At a charge of −1, it has 4 O at 1.60 to 1.70 Å, where V had 4 O at 1.65 to 1.79 Å. At a charge of 0, with one unpaired electron and 78% of the atoms' spin on one O, it has 4 O at 1.58 to 1.70 Å, where V had 4 O at 1.65 to 1.79 Å. At a charge of +1, it has 4 O at 1.59 to 1.67 Å, where V had 4 O at 1.65 to 1.79 Å, and lies 0.4 Å off the site.", "At a charge of 0, HSE06 leaves a force of 1.1 eV/Å, net of any in the perfect cell, on an atom, so that state might gain up to some tenths of an eV by relaxing. With self-interaction taken out, the study in r²SCAN traps a hole 1.76 eV from the valence-band top, at a charge of 0. Methods can differ by half an eV or more on such a carrier, even on one structure.", "In the study in r²SCAN, the last hole at a charge of +1 is bound hardly more deeply, if at all, than one that traps itself in the perfect crystal, which gains 0.16 eV with its self-interaction avoided. So it may belong or pass to the host, and that charge may not be stable. In such a compound of V, HSE06's gap may be too wide as well as too narrow, and the levels' depths err with it."]}, "run_times": {"this_property": ["Our DFT code, r²SCAN single point (12 atoms, 60 k-points): 12 s on 4 vCPUs (Intel Xeon).", "Our DFT code, HSE06 single point with band energies (12 atoms, 45 k-points, bands at 3 k-points): 28 s on 16 vCPUs (AMD EPYC).", "Our DFT code, r²SCAN single point with band energies (12 atoms, 180 k-points, bands at 4 k-points): 15 s on 4 vCPUs (Intel Xeon).", "Our DFT code, r²SCAN DFPT Γ-point phonons, permittivity and Born charges with their ground state (12 atoms, 60 k-points, further k-points of its own for the field's response): 12 s on 16 vCPUs (AMD EPYC).", "pydefect, finite-size charge corrections, 14 runs: 2 to 4 s each on 4 vCPUs, summing to 37 s.", "Its runs, timed or not, include those on the perfect crystal, and the semilocal search for the defect's structures."]}}